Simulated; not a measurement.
{"formula": "SrZnGa3", "space_group": "I4mm", "property": "orbital make-up of the electronic states", "method": {"name": "r²SCAN, with Löwdin's projections of the states", "program": "our DFT code", "known_error": "In our tests on 61 crystals, our DFT code and VASP agreed within 0.05 eV on a centre and 1 point on a share nine times in ten, but another choice of orbitals often changes a share by 10 to 60% of itself, and typically moves a centre by 0.1 eV, or by 0.3 for an early metal's d and 0.7 for a metal's p."}, "notes": ["Our DFT code projects the states on free atoms' orbitals, made orthogonal by Löwdin's method, and our own script averages over energy, so counts and shares are approximate.", "A shell's centre is the mean energy of the middle 80% of its filled states, over all its element's atoms, and its marks are the means around their 10% and 90% points. Its count includes its share of the bonds, so a formally empty shell has one too.", "In our tests against measurement (in arXiv:1505.05245 and arXiv:2007.11150), r²SCAN put the d states of Zn and Cd 1.6 to 3.2 eV too high.", "Energies are from the Fermi level, and states are counted down to −17 eV. A shell may have gaps between its marks, so its centre is a mean and needn't be a level. Weight in a distant band can pull a mark far out, and the centre too.", "Densities of states are of both spins, and are converged to about 5%, except beside narrow peaks and in dips. Those at the Fermi level are averaged over about 0.1 eV, so beside a steep edge they take in its tail.", "The rest of the states lies in shells that aren't named, such as most elements' outer s, or in no orbital, as between the atoms. Most metals' empty p shells aren't projected on, so their neighbours' counts and shares take in part of that weight.", "The empty d shell of Sr is projected on for the shares, and not for the counts.", "The d shell of Sr is wide enough to take in part of the neighbours' states, so its weight at the Fermi level can be too high."], "values": {"filled_shells": {"Zn 3d": {"electrons_per_atom": 9.9, "centre_eV": -7.63, "lower_mark_eV": -7.8, "upper_mark_eV": -7.3}, "Ga 4s": {"electrons_per_atom": 1.2, "centre_eV": -6.23, "lower_mark_eV": -9.6, "upper_mark_eV": -2.0}, "Ga 4p": {"electrons_per_atom": 2.5, "centre_eV": -3.08, "lower_mark_eV": -7.8, "upper_mark_eV": -0.6}}, "states_at_the_fermi_level_per_eV_per_atom": 0.3, "mean_states_per_eV_per_atom_in_ranges_from_the_fermi_level": {"−1.5 to 0 eV": 0.37, "−0.3 to 0 eV": 0.3, "0 to 0.3 eV": 0.28, "0 to 1.5 eV": 0.23}, "shares_at_the_fermi_level_percent": {"Ga 4p": 62, "Sr 4d": 19, "Ga 4s": 10, "Zn 3d": 1, "the rest": 9}, "states_at_the_fermi_level_per_eV_per_atom_of_its_element": {"Sr 4d": 0.28, "Zn 3d": 0.012, "Ga 4s": 0.05, "Ga 4p": 0.31}}, "structure": {"cell": {"a": 4.304, "c": 11.014}, "sites": [["Sr", "2a", 0, 0, 0], ["Zn", "2a", 0, 0, 0.3853], ["Ga", "2a", 0, 0, 0.6142], ["Ga", "4b", 0, 0.5, 0.2534]], "relaxed_in": "r²SCAN", "starting_structure": "a guess, made by putting other elements into another crystal's structure, and relaxing or resizing it with learned potentials"}, "ground_state": {"method": "r²SCAN", "program": "our DFT code", "energy_above_hull_meV_per_atom": 4, "magnetic_order": "none"}, "notes_on_the_results": {"notes": ["Within 1.5 eV of the Fermi level the density of states, per eV and atom and averaged over about 0.1 eV, is highest (0.48) at the lower end of that range. Within 1.5 eV of the Fermi level it is lowest (0.14) at +0.95 eV."]}, "run_times": {"this_property": ["Our DFT code, r²SCAN single point with density of states, 2 runs (5 atoms, 9×9×9 k-mesh, 16×16×16 k-mesh for the density of states): 56 to 58 s each on 4 vCPUs (AMD EPYC).", "Of these, the runs added for the analysis of the shells (methods run: r²SCAN) used 3.9 vCPU-minutes.", "Of these, the runs added for the analysis of the Fermi level (methods run: r²SCAN) used 3.7 vCPU-minutes.", "A calculation may also rest on runs that weren't added for it."]}}